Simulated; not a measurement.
{"formula": "TaNi12Ge3", "space_group": "P4/mmm", "property": "relaxed structure and formation energy", "method": {"name": "r²SCAN", "program": "dft", "known_error": "On alloys and other crystals with few anions or none in our tests, it missed measured formation enthalpies by 0.05 eV per atom and volumes by 1.5% on average. Its competing phases and elements may have used any of our builds. Put on one zero, their energies agreed within 0.13 meV per atom in nine of ten, but about one magnetic run in fifty ended in another state."}, "notes": ["A learned potential took the relaxation's first steps, and DFT finished it. No distortion of lower symmetry was looked for, except any that an order of spins or orbitals brings, so the crystal may be unstable against one.", "The values with spin–orbit coupling rest on a further run, with no atom moved. All the others leave it out.", "The hull is built from a list of measured and predicted phases of these elements, in the same method. Most of those were relaxed by a learned potential and then loosely by DFT, which in a few left the potential's cell as it was.", "In our tests the cohesive energies of 22 transition metals missed by 0.4 eV per atom on average, and a compound carries its elements' errors in proportion.", "The states at the Fermi level are averaged over about 0.1 eV.", "A label such as Ni1 counts that element's sites, in the structure's order.", "The formation energy is relative to bcc Ta, ferromagnetic fcc Ni and diamond Ge.", "Our list of phases has no other structure of this formula, so none was compared."], "values": {"formation_energy_eV_per_atom": -0.269, "energy_above_hull_meV_per_atom": 0, "cohesive_energy_eV_per_atom": 4.98, "band_gap_eV": 0.0, "states_at_fermi_level_per_eV_per_atom": 0.22, "unenhanced_sommerfeld_coefficient_mJ_per_K2_per_mol_of_atoms": 0.51, "density_g_per_cm3": 10.15, "volume_Å3_per_atom": 11.28, "magnetic_order": "none", "formation_energy_with_spin_orbit_eV_per_atom": -0.27, "band_gap_with_spin_orbit_eV": 0.0, "states_at_fermi_level_with_spin_orbit_per_eV_per_atom": 0.22, "dimensions_of_bonding": 3, "is_polar": false, "nearest_neighbours_Å": {"Ni–Ge": 2.47, "Ni–Ni": 2.5, "Ta–Ni": 2.52}, "neighbours": {"Ta": "12 Ni (4 at 2.52 and 8 at 2.55 Å) [cuboctahedron]", "Ni1": "4 Ta at 2.52 Å and 8 Ni at 2.55 Å [cuboctahedron]", "Ni2 and Ni3": "8 Ni at 2.50 to 2.51 Å and 4 Ge at 2.52 Å [cuboctahedron]", "Ni4": "8 Ni (2 at 2.51, 4 at 2.52 and 2 at 2.55 Å), 2 Ge at 2.54 Å and 2 Ta at 2.55 Å [cuboctahedron]", "Ni5": "4 Ge (2 at 2.47 and 2 at 2.50 Å) and 8 Ni (4 at 2.50 and 4 at 2.52 Å) [cuboctahedron]", "Ge1 and Ge2": "12 Ni at 2.47 to 2.54 Å [cuboctahedron]"}, "shortest_distances_of_other_pairs_Å": {"Ge–Ge": 3.46, "Ta–Ta": 3.57, "Ta–Ge": 3.63}, "lowest_mixture_of_other_formulas": [{"formula": "TaNi15Ge4", "space_group": "P4/mmm", "share_of_atoms": 0.938, "formation_energy_eV_per_atom": -0.265, "structure_is_from": "Alexandria"}, {"formula": "TaNi3", "space_group": "I4/mmm", "share_of_atoms": 0.062, "formation_energy_eV_per_atom": -0.341, "structure_is_from": "the Materials Project"}], "energy_above_that_mixture_meV_per_atom": 0}, "structure": {"cell": {"a": 3.566, "c": 14.188}, "sites": [["Ta", "1a", 0, 0, 0], ["Ni", "1c", 0.5, 0.5, 0], ["Ni", "1d", 0.5, 0.5, 0.5], ["Ni", "2h", 0.5, 0.5, 0.2524], ["Ni", "4i", 0, 0.5, 0.1283], ["Ni", "4i", 0, 0.5, 0.3763], ["Ge", "1b", 0, 0, 0.5], ["Ge", "2g", 0, 0, 0.2558]], "relaxed_in": "r²SCAN", "before_relaxation": {"source": "a calculated one from the Alexandria database", "space_group": "P4/mmm", "cell": {"a": 3.608, "c": 14.366}, "sites": [["Ta", "1a", 0, 0, 0], ["Ni", "1c", 0.5, 0.5, 0], ["Ni", "1d", 0.5, 0.5, 0.5], ["Ni", "2h", 0.5, 0.5, 0.252], ["Ni", "4i", 0, 0.5, 0.1278], ["Ni", "4i", 0, 0.5, 0.3762], ["Ge", "1b", 0, 0, 0.5], ["Ge", "2g", 0, 0, 0.2557]]}}, "notes_on_the_results": {"notes": ["The relaxed crystal is itself among the listed phases, one from Alexandria.", "No lower state came from starting with parallel or opposed spins."]}, "run_times": {"relaxation_and_ground_state": ["The learned potential PET-OMat, first guess at the structure, which DFT may not use (16 atoms): 8 s on 4 vCPUs (Intel Xeon).", "r²SCAN single point, 11 runs: from 8 s (16 atoms, 196 k-points, light settings) to 70 s (32 atoms, 98 k-points, spin-polarised, light settings) on 4 vCPUs, summing to 6.5 min.", "r²SCAN single point (32 atoms, 100 k-points, spin-polarised, light settings): 67 s on 16 vCPUs (AMD EPYC).", "r²SCAN relaxation (16 atoms, 256 k-points, 6 steps): 13 s on 16 vCPUs (AMD EPYC).", "r²SCAN single point with band energies (16 atoms, 256 k-points, bands at 141 k-points): 37 s on 4 vCPUs (AMD EPYC 9R45).", "r²SCAN single point with density of states (16 atoms, 98 k-points, 784-point k-mesh for the density of states): 31 s on 4 vCPUs (Intel Xeon 6975P-C).", "r²SCAN+SOC single point with density of states (16 atoms, 98 k-points, 784-point k-mesh for the density of states): 1.9 min on 4 vCPUs (Intel Xeon 6975P-C).", "Together these used 60 vCPU-minutes."]}}